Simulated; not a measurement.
{"formula": "La3Ru8B6", "space_group": "Fmmm", "property": "electric field gradients and quadrupole couplings", "method": {"name": "r²SCAN", "program": "dft", "known_error": "In our tests on 74 crystals, 83 quadrupole couplings of various elements lay typically 10% from the measured ones, and within 25% four times in five, though small ones can be far off."}, "notes": ["The gradients are for atoms at rest. Vzz is the tensor's principal value of largest size. A coupling is the size of eQVzz/h, for the isotope's tabulated quadrupole moment Q (Stone, IAEA, INDC(NDS)-0833, 2021). A site's number counts its element's sites in the structure's order."], "caution": "Some of these results are doubtful; see the notes after them.", "values": {"sites": {"La1": {"Vzz_1e21_V_per_m2": 32.3, "asymmetry": 0.13, "isotope": "139La", "quadrupole_coupling_size_MHz": 161, "highest_NQR_line_MHz": 34.4}, "La2": {"Vzz_1e21_V_per_m2": -20.9, "asymmetry": 0.93, "isotope": "139La", "quadrupole_coupling_size_MHz": 104, "highest_NQR_line_MHz": 20.2}, "Ru1": {"Vzz_1e21_V_per_m2": 15.6, "asymmetry": 0.5, "isotope": "101Ru", "quadrupole_coupling_size_MHz": 173, "highest_NQR_line_MHz": 49.8}, "Ru2": {"Vzz_1e21_V_per_m2": 9.32, "asymmetry": 0.42, "isotope": "101Ru", "quadrupole_coupling_size_MHz": 104, "highest_NQR_line_MHz": 30.1}, "Ru3": {"Vzz_1e21_V_per_m2": 8.76, "asymmetry": 0.32, "isotope": "101Ru", "quadrupole_coupling_size_MHz": 97.5, "highest_NQR_line_MHz": 28.7}, "B1": {"Vzz_1e21_V_per_m2": 0.3, "asymmetry": 0.34, "Vzz_axis": "along b", "isotope": "11B", "quadrupole_coupling_size_MHz": 0.295, "highest_NQR_line_MHz": 0.151}, "B2": {"Vzz_1e21_V_per_m2": 0.77, "asymmetry": 0.63, "Vzz_axis": "at 88° to its shortest bond (to Ru)", "isotope": "11B", "quadrupole_coupling_size_MHz": 0.753, "highest_NQR_line_MHz": 0.401}}}, "structure": {"cell": {"a": 5.56, "b": 9.779, "c": 17.546}, "sites": [["La", "4a", 0, 0, 0], ["La", "8i", 0, 0, 0.181], ["Ru", "8f", 0.25, 0.25, 0.25], ["Ru", "8i", 0, 0, 0.4135], ["Ru", "16j", 0.25, 0.25, 0.0859], ["B", "8h", 0, 0.3302, 0], ["B", "16m", 0, 0.1647, 0.329]], "relaxed_in": "r²SCAN", "starting_structure": "a calculated one from the Materials Project"}, "ground_state": {"method": "r²SCAN", "program": "dft", "energy_above_hull_meV_per_atom": 42, "magnetic_order": "none"}, "notes_on_the_results": {"notes": ["By Löwdin's projections, B1's p orbital along the axis of Vzz holds 0.80 electrons, and the two across it 0.83 each on average; B2's p orbital along the axis of Vzz holds 0.77 electrons, and the two across it 0.85 each on average. These counts move charge from anions to cations, so they compare only between sites with like neighbours, and to about 0.03 electron. In our tests an imbalance of under 0.2 electron followed the gradient poorly.", "At La1, La2, Ru1, Ru2 and Ru3, a coarser mesh of k-points may change the gradient by up to a quarter, or by 0.04 × 10²¹ V/m² where it is small.", "Where the asymmetry is near 1, Vzz's sign and axis say little."]}, "run_times": {"this_property": ["r²SCAN single point with electric field gradients, 2 runs (17 atoms): 11 s (375 k-points) and 21 s (768 k-points) on 16 vCPUs (AMD EPYC).", "r²SCAN single point (17 atoms, 375 k-points): 16 s on 16 vCPUs (AMD EPYC).", "Together these used 13 vCPU-minutes."]}}